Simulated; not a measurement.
{"series": "Gases splitting across Se–Se in amorphous As₂Se₃", "what_changes": "the gas", "about": "These values are gathered from the members' own records, and the series may have further members that aren't given here. A pair of members is compared in the methods that have both. The methods disagree on it if two put it in opposite orders, each by more than any stated margin, and it's otherwise too close to tell if one is within that margin. Signs are counted likewise. A percentage is null where the mean size is within the margin. Agreement between methods doesn't show that they're right.", "quantities": [{"quantity": "the lowest top over the free gas, in eV", "methods_and_checks": ["Plane-wave PAW DFT in VASP 6.6.1, at Γ, in periodic amorphous cells with no surface, which a learned potential quenched or annealed and DFT relaxed. The learned potential PET-MAD searched the bonds, and r²SCAN+rVV10 repeated a few. The other methods are single points at its structures. A molecule H–Y splits across a bond M–X, to give M–Y and X–H. It reacts, with no second one to help it, and energies have no zero-point term. A top is a path's highest saddle, and its barrier counts from the lowest minimum found before it, inside the film. A lowest value is among the few bonds that DFT repeated, and a typical one is a mean over about three near the potential's median. Energies over the free gas include the strain of making room in a cell of fixed volume, which a surface would spare, and which can outweigh the bonds' own energies in a dense film or for a large molecule. At a metal, Y usually ends among several cations, of which M is only one and needn't be the nearest, so a film's different bonds can give much the same products. In a silicate X may have no second Si, so that the reaction there cuts no bridge between two Si. These reactions missed our thin check against measurements: the lowest energies of reaction were about 1.1 eV (530%) too low, the measured ones lay between our lowest and typical ones, and one of three orders was wrong. In small molecules all four functionals put such tops about 0.2 eV (15%) under CCSD(T)'s, so their agreement doesn't bound the error. A typical value is also unsure by about 0.2 eV (11 to 27%), from the choice of bonds. In films with a metal, a harder search moved values by up to 0.4 eV (about half their size), and a large molecule's typical ones by far more."], "members": [{"member": "H₂", "r²SCAN+rVV10": 1.32, "r²SCAN": 1.42, "rev-vdW-DF2": 1.2, "PBE0-D3(BJ)": 1.31}, {"member": "NH₃", "note": "The path's stretches weren't all joined by saddles' own descents, so it may have a further hump. The path's own end is only 0.14 eV under its top, so the way on to the products' lowest form may pass higher. ", "r²SCAN+rVV10": 1.32, "r²SCAN": 1.57, "rev-vdW-DF2": 1.32, "PBE0-D3(BJ)": 1.28}, {"member": "H₂O", "r²SCAN+rVV10": 1.15, "r²SCAN": 1.34, "rev-vdW-DF2": 1.08, "PBE0-D3(BJ)": 1.22}, {"member": "HF", "note": "M and X stay bonded. The path's stretches weren't all joined by saddles' own descents, so it may have a further hump.", "r²SCAN+rVV10": 1.46, "r²SCAN": 1.63, "rev-vdW-DF2": 1.24, "PBE0-D3(BJ)": 1.77}, {"member": "HCl", "r²SCAN+rVV10": 0.68, "r²SCAN": 0.97, "rev-vdW-DF2": 0.43, "PBE0-D3(BJ)": 0.7}], "agreement": {"margin": 0.1, "all methods": {"on_each_member's_sign": {"agree": 5, "disagree": 0}, "on_each_pair's_order": {"agree": 5, "disagree": 0, "too_close_to_tell": 5}}, "r²SCAN against r²SCAN+rVV10": {"on_each_member's_sign": {"agree": 5, "disagree": 0}, "on_each_pair's_order": {"agree": 7, "disagree": 0, "too_close_to_tell": 3}, "mean_difference": 0.2, "mean_absolute_difference_as_percent_of_the_mean_size": 16.9, "mean_absolute_difference_in_changes_between_members_as_percent_of_their_mean_size": 26.6}, "rev-vdW-DF2 against r²SCAN+rVV10": {"on_each_member's_sign": {"agree": 5, "disagree": 0}, "on_each_pair's_order": {"agree": 7, "disagree": 0, "too_close_to_tell": 3}, "mean_difference": -0.132, "mean_absolute_difference_as_percent_of_the_mean_size": 11.1, "mean_absolute_difference_in_changes_between_members_as_percent_of_their_mean_size": 37.6}, "PBE0-D3(BJ) against r²SCAN+rVV10": {"on_each_member's_sign": {"agree": 5, "disagree": 0}, "on_each_pair's_order": {"agree": 7, "disagree": 0, "too_close_to_tell": 3}, "mean_difference": 0.07, "mean_absolute_difference_as_percent_of_the_mean_size": 7.6, "mean_absolute_difference_in_changes_between_members_as_percent_of_their_mean_size": 45.1}}}, {"quantity": "the barrier at the bond with the lowest top, in eV", "methods_and_checks": ["Plane-wave PAW DFT in VASP 6.6.1, at Γ, in periodic amorphous cells with no surface, which a learned potential quenched or annealed and DFT relaxed. The learned potential PET-MAD searched the bonds, and r²SCAN+rVV10 repeated a few. The other methods are single points at its structures. A molecule H–Y splits across a bond M–X, to give M–Y and X–H. It reacts, with no second one to help it, and energies have no zero-point term. A top is a path's highest saddle, and its barrier counts from the lowest minimum found before it, inside the film. A lowest value is among the few bonds that DFT repeated, and a typical one is a mean over about three near the potential's median. Energies over the free gas include the strain of making room in a cell of fixed volume, which a surface would spare, and which can outweigh the bonds' own energies in a dense film or for a large molecule. At a metal, Y usually ends among several cations, of which M is only one and needn't be the nearest, so a film's different bonds can give much the same products. In a silicate X may have no second Si, so that the reaction there cuts no bridge between two Si. These reactions missed our thin check against measurements: the lowest energies of reaction were about 1.1 eV (530%) too low, the measured ones lay between our lowest and typical ones, and one of three orders was wrong. In small molecules all four functionals put such tops about 0.2 eV (15%) under CCSD(T)'s, so their agreement doesn't bound the error. A typical value is also unsure by about 0.2 eV (11 to 27%), from the choice of bonds. In films with a metal, a harder search moved values by up to 0.4 eV (about half their size), and a large molecule's typical ones by far more."], "members": [{"member": "H₂", "r²SCAN+rVV10": 1.27, "r²SCAN": 1.27, "rev-vdW-DF2": 1.14, "PBE0-D3(BJ)": 1.35}, {"member": "NH₃", "note": "The path's stretches weren't all joined by saddles' own descents, so it may have a further hump. The path's own end is only 0.14 eV under its top, so the way on to the products' lowest form may pass higher. ", "r²SCAN+rVV10": 1.67, "r²SCAN": 1.66, "rev-vdW-DF2": 1.66, "PBE0-D3(BJ)": 1.67}, {"member": "H₂O", "r²SCAN+rVV10": 1.38, "r²SCAN": 1.37, "rev-vdW-DF2": 1.33, "PBE0-D3(BJ)": 1.4}, {"member": "HF", "note": "M and X stay bonded. The path's stretches weren't all joined by saddles' own descents, so it may have a further hump.", "r²SCAN+rVV10": 1.91, "r²SCAN": 1.93, "rev-vdW-DF2": 1.64, "PBE0-D3(BJ)": 2.13}, {"member": "HCl", "r²SCAN+rVV10": 0.95, "r²SCAN": 0.97, "rev-vdW-DF2": 0.71, "PBE0-D3(BJ)": 1.01}], "agreement": {"margin": 0.1, "all methods": {"on_each_member's_sign": {"agree": 5, "disagree": 0}, "on_each_pair's_order": {"agree": 8, "disagree": 0, "too_close_to_tell": 2}}, "r²SCAN against r²SCAN+rVV10": {"on_each_member's_sign": {"agree": 5, "disagree": 0}, "on_each_pair's_order": {"agree": 9, "disagree": 0, "too_close_to_tell": 1}, "mean_difference": 0.004, "mean_absolute_difference_as_percent_of_the_mean_size": 0.8, "mean_absolute_difference_in_changes_between_members_as_percent_of_their_mean_size": 3.9}, "rev-vdW-DF2 against r²SCAN+rVV10": {"on_each_member's_sign": {"agree": 5, "disagree": 0}, "on_each_pair's_order": {"agree": 9, "disagree": 0, "too_close_to_tell": 1}, "mean_difference": -0.14, "mean_absolute_difference_as_percent_of_the_mean_size": 9.7, "mean_absolute_difference_in_changes_between_members_as_percent_of_their_mean_size": 30.6}, "PBE0-D3(BJ) against r²SCAN+rVV10": {"on_each_member's_sign": {"agree": 5, "disagree": 0}, "on_each_pair's_order": {"agree": 9, "disagree": 0, "too_close_to_tell": 1}, "mean_difference": 0.076, "mean_absolute_difference_as_percent_of_the_mean_size": 5.3, "mean_absolute_difference_in_changes_between_members_as_percent_of_their_mean_size": 21.6}}}, {"quantity": "the lowest energy of reaction, in eV", "methods_and_checks": ["Plane-wave PAW DFT in VASP 6.6.1, at Γ, in periodic amorphous cells with no surface, which a learned potential quenched or annealed and DFT relaxed. The learned potential PET-MAD searched the bonds, and r²SCAN+rVV10 repeated a few. The other methods are single points at its structures. A molecule H–Y splits across a bond M–X, to give M–Y and X–H. It reacts, with no second one to help it, and energies have no zero-point term. A top is a path's highest saddle, and its barrier counts from the lowest minimum found before it, inside the film. A lowest value is among the few bonds that DFT repeated, and a typical one is a mean over about three near the potential's median. Energies over the free gas include the strain of making room in a cell of fixed volume, which a surface would spare, and which can outweigh the bonds' own energies in a dense film or for a large molecule. At a metal, Y usually ends among several cations, of which M is only one and needn't be the nearest, so a film's different bonds can give much the same products. In a silicate X may have no second Si, so that the reaction there cuts no bridge between two Si. These reactions missed our thin check against measurements: the lowest energies of reaction were about 1.1 eV (530%) too low, the measured ones lay between our lowest and typical ones, and one of three orders was wrong. In small molecules all four functionals put such tops about 0.2 eV (15%) under CCSD(T)'s, so their agreement doesn't bound the error. A typical value is also unsure by about 0.2 eV (11 to 27%), from the choice of bonds. In films with a metal, a harder search moved values by up to 0.4 eV (about half their size), and a large molecule's typical ones by far more."], "members": [{"member": "H₂", "r²SCAN+rVV10": 0.0, "r²SCAN": 0.1, "rev-vdW-DF2": 0.11, "PBE0-D3(BJ)": -0.11}, {"member": "NH₃", "r²SCAN+rVV10": 0.93, "r²SCAN": 1.2, "rev-vdW-DF2": 1.0, "PBE0-D3(BJ)": 0.87}, {"member": "H₂O", "note": "A rearrangement of the film's own is taken out of it.", "r²SCAN+rVV10": 0.77, "r²SCAN": 0.97, "rev-vdW-DF2": 0.81, "PBE0-D3(BJ)": 0.81}, {"member": "HF", "note": "M and X stay bonded.", "r²SCAN+rVV10": 1.03, "r²SCAN": 1.19, "rev-vdW-DF2": 0.86, "PBE0-D3(BJ)": 1.31}, {"member": "HCl", "r²SCAN+rVV10": 0.26, "r²SCAN": 0.53, "rev-vdW-DF2": 0.14, "PBE0-D3(BJ)": 0.21}], "agreement": {"margin": 0.1, "all methods": {"on_each_member's_sign": {"agree": 4, "disagree": 1}, "on_each_pair's_order": {"agree": 6, "disagree": 1, "too_close_to_tell": 3}}, "r²SCAN against r²SCAN+rVV10": {"on_each_member's_sign": {"agree": 4, "disagree": 0, "too_close_to_tell": 1}, "on_each_pair's_order": {"agree": 9, "disagree": 0, "too_close_to_tell": 1}, "mean_difference": 0.2, "mean_absolute_difference_as_percent_of_the_mean_size": 33.4, "mean_absolute_difference_in_changes_between_members_as_percent_of_their_mean_size": 16.5}, "rev-vdW-DF2 against r²SCAN+rVV10": {"on_each_member's_sign": {"agree": 4, "disagree": 0, "too_close_to_tell": 1}, "on_each_pair's_order": {"agree": 7, "disagree": 0, "too_close_to_tell": 3}, "mean_difference": -0.014, "mean_absolute_difference_as_percent_of_the_mean_size": 17.1, "mean_absolute_difference_in_changes_between_members_as_percent_of_their_mean_size": 27.5}, "PBE0-D3(BJ) against r²SCAN+rVV10": {"on_each_member's_sign": {"agree": 4, "disagree": 0, "too_close_to_tell": 1}, "on_each_pair's_order": {"agree": 8, "disagree": 0, "too_close_to_tell": 2}, "mean_difference": 0.02, "mean_absolute_difference_as_percent_of_the_mean_size": 18.1, "mean_absolute_difference_in_changes_between_members_as_percent_of_their_mean_size": 32.2}}}, {"quantity": "a typical top over the free gas, in eV", "methods_and_checks": ["Plane-wave PAW DFT in VASP 6.6.1, at Γ, in periodic amorphous cells with no surface, which a learned potential quenched or annealed and DFT relaxed. The learned potential PET-MAD searched the bonds, and r²SCAN+rVV10 repeated a few. The other methods are single points at its structures. A molecule H–Y splits across a bond M–X, to give M–Y and X–H. It reacts, with no second one to help it, and energies have no zero-point term. A top is a path's highest saddle, and its barrier counts from the lowest minimum found before it, inside the film. A lowest value is among the few bonds that DFT repeated, and a typical one is a mean over about three near the potential's median. Energies over the free gas include the strain of making room in a cell of fixed volume, which a surface would spare, and which can outweigh the bonds' own energies in a dense film or for a large molecule. At a metal, Y usually ends among several cations, of which M is only one and needn't be the nearest, so a film's different bonds can give much the same products. In a silicate X may have no second Si, so that the reaction there cuts no bridge between two Si. These reactions missed our thin check against measurements: the lowest energies of reaction were about 1.1 eV (530%) too low, the measured ones lay between our lowest and typical ones, and one of three orders was wrong. In small molecules all four functionals put such tops about 0.2 eV (15%) under CCSD(T)'s, so their agreement doesn't bound the error. A typical value is also unsure by about 0.2 eV (11 to 27%), from the choice of bonds. In films with a metal, a harder search moved values by up to 0.4 eV (about half their size), and a large molecule's typical ones by far more."], "members": [{"member": "H₂", "note": "It's over 3 bonds. The potential found a path of this reaction's own at only 19 of 32 random bonds.", "r²SCAN+rVV10": 1.61, "r²SCAN": 1.72, "rev-vdW-DF2": 1.39, "PBE0-D3(BJ)": 1.68}, {"member": "NH₃", "note": "It's over 2 bonds. The potential found a path of this reaction's own at only 8 of 32 random bonds. A doubt at one of them: The path's stretches weren't all joined by saddles' own descents, so it may have a further hump. A doubt at one of them: The path's stretches weren't all joined by saddles' own descents, so it may have a further hump. The path's own end is only 0.14 eV under its top, so the way on to the products' lowest form may pass higher. ", "r²SCAN+rVV10": 1.97, "r²SCAN": 2.23, "rev-vdW-DF2": 1.87, "PBE0-D3(BJ)": 2.03}, {"member": "H₂O", "note": "It's over 3 bonds. The potential found a path of this reaction's own at only 15 of 32 random bonds.", "r²SCAN+rVV10": 1.66, "r²SCAN": 1.87, "rev-vdW-DF2": 1.49, "PBE0-D3(BJ)": 1.83}, {"member": "HF", "note": "It's over 3 bonds. The potential found a path of this reaction's own at only 5 of 32 random bonds. M and X stay bonded at 1 of them.", "r²SCAN+rVV10": 1.7, "r²SCAN": 1.85, "rev-vdW-DF2": 1.45, "PBE0-D3(BJ)": 2.04}, {"member": "HCl", "note": "It's over 2 bonds. The potential found a path of this reaction's own at only 9 of 32 random bonds. A doubt at one of them: The path's stretches weren't all joined by saddles' own descents, so it may have a further hump.", "r²SCAN+rVV10": 1.21, "r²SCAN": 1.51, "rev-vdW-DF2": 0.96, "PBE0-D3(BJ)": 1.33}], "agreement": {"margin": 0.1, "all methods": {"on_each_member's_sign": {"agree": 5, "disagree": 0}, "on_each_pair's_order": {"agree": 6, "disagree": 0, "too_close_to_tell": 4}}, "r²SCAN against r²SCAN+rVV10": {"on_each_member's_sign": {"agree": 5, "disagree": 0}, "on_each_pair's_order": {"agree": 7, "disagree": 0, "too_close_to_tell": 3}, "mean_difference": 0.206, "mean_absolute_difference_as_percent_of_the_mean_size": 12.6, "mean_absolute_difference_in_changes_between_members_as_percent_of_their_mean_size": 30.4}, "rev-vdW-DF2 against r²SCAN+rVV10": {"on_each_member's_sign": {"agree": 5, "disagree": 0}, "on_each_pair's_order": {"agree": 7, "disagree": 0, "too_close_to_tell": 3}, "mean_difference": -0.198, "mean_absolute_difference_as_percent_of_the_mean_size": 12.1, "mean_absolute_difference_in_changes_between_members_as_percent_of_their_mean_size": 23.6}, "PBE0-D3(BJ) against r²SCAN+rVV10": {"on_each_member's_sign": {"agree": 5, "disagree": 0}, "on_each_pair's_order": {"agree": 6, "disagree": 0, "too_close_to_tell": 4}, "mean_difference": 0.152, "mean_absolute_difference_as_percent_of_the_mean_size": 9.3, "mean_absolute_difference_in_changes_between_members_as_percent_of_their_mean_size": 41.0}}}, {"quantity": "a typical barrier, in eV", "methods_and_checks": ["Plane-wave PAW DFT in VASP 6.6.1, at Γ, in periodic amorphous cells with no surface, which a learned potential quenched or annealed and DFT relaxed. The learned potential PET-MAD searched the bonds, and r²SCAN+rVV10 repeated a few. The other methods are single points at its structures. A molecule H–Y splits across a bond M–X, to give M–Y and X–H. It reacts, with no second one to help it, and energies have no zero-point term. A top is a path's highest saddle, and its barrier counts from the lowest minimum found before it, inside the film. A lowest value is among the few bonds that DFT repeated, and a typical one is a mean over about three near the potential's median. Energies over the free gas include the strain of making room in a cell of fixed volume, which a surface would spare, and which can outweigh the bonds' own energies in a dense film or for a large molecule. At a metal, Y usually ends among several cations, of which M is only one and needn't be the nearest, so a film's different bonds can give much the same products. In a silicate X may have no second Si, so that the reaction there cuts no bridge between two Si. These reactions missed our thin check against measurements: the lowest energies of reaction were about 1.1 eV (530%) too low, the measured ones lay between our lowest and typical ones, and one of three orders was wrong. In small molecules all four functionals put such tops about 0.2 eV (15%) under CCSD(T)'s, so their agreement doesn't bound the error. A typical value is also unsure by about 0.2 eV (11 to 27%), from the choice of bonds. In films with a metal, a harder search moved values by up to 0.4 eV (about half their size), and a large molecule's typical ones by far more."], "members": [{"member": "H₂", "note": "It's over 3 bonds. The potential found a path of this reaction's own at only 19 of 32 random bonds.", "r²SCAN+rVV10": 1.23, "r²SCAN": 1.25, "rev-vdW-DF2": 0.99, "PBE0-D3(BJ)": 1.43}, {"member": "NH₃", "note": "It's over 2 bonds. The potential found a path of this reaction's own at only 8 of 32 random bonds. A doubt at one of them: The path's stretches weren't all joined by saddles' own descents, so it may have a further hump. A doubt at one of them: The path's stretches weren't all joined by saddles' own descents, so it may have a further hump. The path's own end is only 0.14 eV under its top, so the way on to the products' lowest form may pass higher. ", "r²SCAN+rVV10": 2.22, "r²SCAN": 2.22, "rev-vdW-DF2": 2.09, "PBE0-D3(BJ)": 2.32}, {"member": "H₂O", "note": "It's over 3 bonds. The potential found a path of this reaction's own at only 15 of 32 random bonds.", "r²SCAN+rVV10": 2.07, "r²SCAN": 2.09, "rev-vdW-DF2": 1.87, "PBE0-D3(BJ)": 2.22}, {"member": "HF", "note": "It's over 3 bonds. The potential found a path of this reaction's own at only 5 of 32 random bonds. M and X stay bonded at 1 of them.", "r²SCAN+rVV10": 2.08, "r²SCAN": 2.09, "rev-vdW-DF2": 1.78, "PBE0-D3(BJ)": 2.34}, {"member": "HCl", "note": "It's over 2 bonds. The potential found a path of this reaction's own at only 9 of 32 random bonds. A doubt at one of them: The path's stretches weren't all joined by saddles' own descents, so it may have a further hump.", "r²SCAN+rVV10": 1.45, "r²SCAN": 1.46, "rev-vdW-DF2": 1.22, "PBE0-D3(BJ)": 1.62}], "agreement": {"margin": 0.1, "all methods": {"on_each_member's_sign": {"agree": 5, "disagree": 0}, "on_each_pair's_order": {"agree": 7, "disagree": 0, "too_close_to_tell": 3}}, "r²SCAN against r²SCAN+rVV10": {"on_each_member's_sign": {"agree": 5, "disagree": 0}, "on_each_pair's_order": {"agree": 9, "disagree": 0, "too_close_to_tell": 1}, "mean_difference": 0.012, "mean_absolute_difference_as_percent_of_the_mean_size": 0.7, "mean_absolute_difference_in_changes_between_members_as_percent_of_their_mean_size": 1.9}, "rev-vdW-DF2 against r²SCAN+rVV10": {"on_each_member's_sign": {"agree": 5, "disagree": 0}, "on_each_pair's_order": {"agree": 9, "disagree": 0, "too_close_to_tell": 1}, "mean_difference": -0.22, "mean_absolute_difference_as_percent_of_the_mean_size": 12.2, "mean_absolute_difference_in_changes_between_members_as_percent_of_their_mean_size": 14.6}, "PBE0-D3(BJ) against r²SCAN+rVV10": {"on_each_member's_sign": {"agree": 5, "disagree": 0}, "on_each_pair's_order": {"agree": 7, "disagree": 0, "too_close_to_tell": 3}, "mean_difference": 0.176, "mean_absolute_difference_as_percent_of_the_mean_size": 9.7, "mean_absolute_difference_in_changes_between_members_as_percent_of_their_mean_size": 14.2}}}, {"quantity": "a typical energy of reaction, in eV", "methods_and_checks": ["Plane-wave PAW DFT in VASP 6.6.1, at Γ, in periodic amorphous cells with no surface, which a learned potential quenched or annealed and DFT relaxed. The learned potential PET-MAD searched the bonds, and r²SCAN+rVV10 repeated a few. The other methods are single points at its structures. A molecule H–Y splits across a bond M–X, to give M–Y and X–H. It reacts, with no second one to help it, and energies have no zero-point term. A top is a path's highest saddle, and its barrier counts from the lowest minimum found before it, inside the film. A lowest value is among the few bonds that DFT repeated, and a typical one is a mean over about three near the potential's median. Energies over the free gas include the strain of making room in a cell of fixed volume, which a surface would spare, and which can outweigh the bonds' own energies in a dense film or for a large molecule. At a metal, Y usually ends among several cations, of which M is only one and needn't be the nearest, so a film's different bonds can give much the same products. In a silicate X may have no second Si, so that the reaction there cuts no bridge between two Si. These reactions missed our thin check against measurements: the lowest energies of reaction were about 1.1 eV (530%) too low, the measured ones lay between our lowest and typical ones, and one of three orders was wrong. In small molecules all four functionals put such tops about 0.2 eV (15%) under CCSD(T)'s, so their agreement doesn't bound the error. A typical value is also unsure by about 0.2 eV (11 to 27%), from the choice of bonds. In films with a metal, a harder search moved values by up to 0.4 eV (about half their size), and a large molecule's typical ones by far more."], "members": [{"member": "H₂", "note": "It's over 3 bonds. The potential found a path of this reaction's own at only 19 of 32 random bonds.", "r²SCAN+rVV10": 0.13, "r²SCAN": 0.22, "rev-vdW-DF2": 0.26, "PBE0-D3(BJ)": -0.05}, {"member": "NH₃", "note": "It's over 2 bonds. The potential found a path of this reaction's own at only 8 of 32 random bonds.", "r²SCAN+rVV10": 0.97, "r²SCAN": 1.24, "rev-vdW-DF2": 0.89, "PBE0-D3(BJ)": 0.91}, {"member": "H₂O", "note": "It's over 3 bonds. The potential found a path of this reaction's own at only 15 of 32 random bonds.", "r²SCAN+rVV10": 1.1, "r²SCAN": 1.31, "rev-vdW-DF2": 1.07, "PBE0-D3(BJ)": 1.16}, {"member": "HF", "note": "It's over 3 bonds. The potential found a path of this reaction's own at only 5 of 32 random bonds. M and X stay bonded at 1 of them.", "r²SCAN+rVV10": 1.27, "r²SCAN": 1.43, "rev-vdW-DF2": 1.14, "PBE0-D3(BJ)": 1.49}, {"member": "HCl", "note": "It's over 2 bonds. The potential found a path of this reaction's own at only 9 of 32 random bonds. A rearrangement of the film's own is taken out of it.", "r²SCAN+rVV10": 0.72, "r²SCAN": 1.0, "rev-vdW-DF2": 0.66, "PBE0-D3(BJ)": 0.6}], "agreement": {"margin": 0.1, "all methods": {"on_each_member's_sign": {"agree": 4, "disagree": 0, "too_close_to_tell": 1}, "on_each_pair's_order": {"agree": 8, "disagree": 0, "too_close_to_tell": 2}}, "r²SCAN against r²SCAN+rVV10": {"on_each_member's_sign": {"agree": 5, "disagree": 0}, "on_each_pair's_order": {"agree": 9, "disagree": 0, "too_close_to_tell": 1}, "mean_difference": 0.202, "mean_absolute_difference_as_percent_of_the_mean_size": 24.1, "mean_absolute_difference_in_changes_between_members_as_percent_of_their_mean_size": 18.4}, "rev-vdW-DF2 against r²SCAN+rVV10": {"on_each_member's_sign": {"agree": 5, "disagree": 0}, "on_each_pair's_order": {"agree": 9, "disagree": 0, "too_close_to_tell": 1}, "mean_difference": -0.034, "mean_absolute_difference_as_percent_of_the_mean_size": 10.3, "mean_absolute_difference_in_changes_between_members_as_percent_of_their_mean_size": 21.4}, "PBE0-D3(BJ) against r²SCAN+rVV10": {"on_each_member's_sign": {"agree": 4, "disagree": 0, "too_close_to_tell": 1}, "on_each_pair's_order": {"agree": 10, "disagree": 0}, "mean_difference": -0.016, "mean_absolute_difference_as_percent_of_the_mean_size": 15.3, "mean_absolute_difference_in_changes_between_members_as_percent_of_their_mean_size": 36.8}}}]}